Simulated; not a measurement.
{"formula": "Ni2ScSnO6", "space_group": "R3", "property": "Mössbauer parameters", "of": {"nucleus": "119Sn"}, "method": {"name": "r²SCAN", "program": "dft", "known_error": "In our tests its isomer shifts missed 27 measured ones by 0.12 mm/s on average, and its splittings were typically a quarter off, and too large for tin(II)."}, "notes": ["The parameters are for atoms at rest. Velocities are for the γ ray of 23.87 keV. They are calculated without the U, on the structure and in the magnetic order that r²SCAN+U gave. The splitting has the sign of eQVzz, for the excited level's tabulated quadrupole moment Q of −132 mb (Stone, IAEA, INDC(NDS)-0833, 2021).", "The hyperfine field rests on the calculated magnetic order, leaves out its orbital and dipolar parts, and isn't given as a value. At Sb in Pd₂MnSb it was 15% too large (Phys. Rev. C 13, OSTI 7362589).", "The isomer shift is against CaSnO₃ or SnO₂, from the density at the nucleus by a straight line that is fitted to the measured shifts of 27 sites. How well it ranks similar crystals hasn't been tested.", "Spin–orbit coupling is left out, which can move the gradients at and beside Sn. In our tests it moved some heavy elements' by next to nothing, and Bi's in Bi₂Se₃ by over half.", "The gradients are those of the magnetic state, whose order, uneven filling of the orbitals or slight distortion can give a site a gradient or an asymmetry that the structure's symmetry forbids.", "The remaining notes are on the crystal's structure and ground state.", "r²SCAN+U can choose the wrong magnetic order, or give one to a crystal that really has none."], "caution": "The crystal's structure or ground state is in some doubt; see the notes after the results.", "values": {"sites": {"Sn": {"isomer_shift_mm_per_s": 0.25, "quadrupole_splitting_mm_per_s": -0.33, "Vzz_1e21_V_per_m2": 3.97, "asymmetry": 0, "Vzz_axis": "along c", "contact_hyperfine_field_T": null}}}, "structure": {"cell": {"a": 5.157, "c": 13.945}, "sites": [["Ni", "3a", 0, 0, 0], ["Ni", "3a", 0, 0, 0.4976], ["Sc", "3a", 0, 0, 0.2041], ["Sn", "3a", 0, 0, 0.7002], ["O", "9b", 0.0111, 0.3079, 0.0947], ["O", "9b", 0.0201, 0.7104, 0.5967]], "relaxed_in": "r²SCAN+U (U = 2.4 eV on Ni)", "starting_structure": "a calculated one from the Alexandria database"}, "ground_state": {"method": "r²SCAN+U", "program": "dft", "energy_above_hull_meV_per_atom": 59, "magnetic_order": "ferromagnetic", "kind_of_order_is_decided_in_this_method": false}, "notes_on_the_results": {"notes": ["At Sn the calculation gives a contact hyperfine field of −1.7 T, counted as positive along the crystal's net spin moment.", "By Löwdin's projections, Sn's valence shell holds 0.85 s and 1.50 p electrons, of which the p orbital along the axis of Vzz holds 0.49 electrons, and the two across it 0.50 each on average. These counts move charge from anions to cations, so they compare only between sites with like neighbours, and to about 0.03 electron. In our tests an imbalance of under 0.2 electron followed the gradient poorly. In a few test crystals an s electron was worth about +3.6 mm/s of shift, and a p electron −0.4.", "The remaining notes are on the crystal's structure and ground state.", "The magnetic order is undecided, since the lowest states are too close to rank with confidence.", "The gap depends on the order: in r²SCAN+U and on the same k-points, another state, with opposed spins and no net moment, has a gap of 0.53 eV.", "The Ni ions lie on a symmetry axis and, by a rough count from the net moment, may have their d level partly filled, and no run started from a Jahn–Teller distortion that alternates from ion to ion. So r²SCAN+U could have missed a gap that needs such a distortion, or an order of the orbitals or charges.", "The electrons with a U may settle in several states, and this is the lowest that a search found in this cell.", "The crystal comes out as a metal with its U, which suits insulators: a U favours moments, and an order of charges or orbitals that would open a gap can be missed."]}, "run_times": {"this_property": ["r²SCAN single point (10 atoms, 98 k-points, spin-polarised): 14 s on 4 vCPUs (AMD EPYC).", "r²SCAN single point, 2 runs (10 atoms, 10×10×10 k-mesh, spin-polarised): 43 to 49 s each on 16 vCPUs (AMD EPYC).", "r²SCAN single point with electric field gradients, 2 runs (10 atoms, spin-polarised): 62 s (2,000 k-points) and 1.9 min (3,584 k-points) on 16 vCPUs (AMD EPYC).", "Together these used 72 vCPU-minutes."]}}